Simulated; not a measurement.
{"material": "amorphous Mg₀.₉Al₀.₁O₁.₀₅ on GaN", "family": "amorphous insulators on GaN and silicon carbide", "design": {"channel": "GaN", "host": "Mg", "guest": "Al", "share": 0.1, "nitrogen": 0}, "what": "one cell of amorphous Mg₀.₉Al₀.₁O₁.₀₅", "formula": "Al6Mg58O67", "method": "Quenched from the melt with the learned potential PET-MAD, which also gave the vibrations, and relaxed with its cell in r²SCAN (our DFT code). The gap with vibrations is from one snapshot, so its difference from the gap at rest is noisy. A gap is at Γ. It passes over one filled level for every 20 anions, and up to as many empty ones that are spread over fewer than ten atoms. The optical permittivity is from r²SCAN in VASP.", "check_against_measurements": {"summary": "Barriers for holes were compared with 18 photoemission values from three groups, mostly of simple oxides on GaN. A change of insulator within one group's values was 0.63 eV off, against 1.03 eV for predicting no change, but among the metal oxides alone it was hardly better than predicting no change. Barriers for electrons failed the same check (1.6 eV off, no better than no change), and oxynitrides, the interface's own dipole and the other properties are unchecked.", "properties": {"barrier for holes": {"bar": "missed, with an error in a change of 0.63 eV, where 0.5 was allowed and predicting no change gives 1.03", "least_change_taken_as_resolved": "0.65 eV"}}, "failed": {"barrier for electrons": "an error in a change of 1.63 eV, against a bar of 0.50 and 1.60 for predicting no change"}}, "known_limit": "Against 12 measured cases on GaN and SiC, ten of this method's conduction edges were within about 0.8 eV, as often high as low. MgO's was about 3 eV too low, and that of an oxide of Al and Ti 1.5 eV too high. So a change in the barrier for electrons between insulators was no better than predicting none.", "caveats": ["By our own rule, a cell is partly crystallised if its cations' strongest Bragg peak is over half a perfect crystal's. Glassy ones have 0.15 to 0.4 of it, and some lie between.", "The hybrid's gaps of these glasses can miss those of real films by about 2 eV either way. Silica's is 9.9 eV against a measured 8.9 (Afanas'ev and Stesmans, 2000), and MgO's barriers on GaN are 2.3 eV for holes and 0.1 for electrons, against a measured 1.2 and 2.8 (Supardan and colleagues, 2019)."], "quench_ps": 14.4, "partly_crystallised": false, "density_g_cm3": 2.885, "optical_permittivity_zz": 2.842, "gap_ev": {"r2scan": 3.384, "hse06": 4.352, "dielectric_dependent_pbe0": 6.05, "dielectric_dependent_pbe0_with_vibrations": 5.818}, "cations": {"Al": {"anions_around": 4.0, "median_bond_angstrom": 1.767}, "Mg": {"anions_around": 4.483, "median_bond_angstrom": 2.026}}, "largest_force_left_ev_angstrom": 0.016, "structure_from_learned_potential": {"lattice_angstrom": [[11.517, 0.0, 0.0], [0.0, 11.517, 0.0], [0.0, 0.0, 11.517]], "sites_fractional": [["O", 0.8022, 0.1014, 0.9795], ["O", 0.8785, 0.9317, 0.1902], ["Al", 0.8073, 0.1261, 0.8251], ["O", 0.7261, 0.3275, 0.024], ["O", 0.3721, 0.5353, 0.8781], ["Mg", 0.3574, 0.3899, 0.955], ["O", 0.0987, 0.44, 0.7764], ["Mg", 0.7871, 0.7222, 0.5529], ["O", 0.3881, 0.0804, 0.751], ["Mg", 0.9175, 0.9938, 0.4701], ["O", 0.9884, 0.1024, 0.3571], ["Mg", 0.1155, 0.0905, 0.2521], ["Mg", 0.4747, 0.4819, 0.7522], ["Mg", 0.6661, 0.8418, 0.3678], ["O", 0.435, 0.5908, 0.219], ["Al", 0.665, 0.093, 0.0563], ["O", 0.7377, 0.574, 0.4822], ["Mg", 0.0863, 0.6725, 0.0769], ["Mg", 0.1276, 0.3664, 0.3523], ["O", 0.8951, 0.3067, 0.1849], ["Mg", 0.566, 0.341, 0.4577], ["Al", 0.7732, 0.265, 0.506], ["Mg", 0.6091, 0.2939, 0.911], ["Mg", 0.098, 0.1525, 0.4878], ["O", 0.3589, 0.0108, 0.0726], ["O", 0.8626, 0.5383, 0.8352], ["Mg", 0.5943, 0.0671, 0.3165], ["O", 0.5344, 0.16, 0.9983], ["O", 0.0639, 0.3299, 0.5066], ["Mg", 0.6082, 0.8032, 0.7027], ["Mg", 0.9734, 0.9514, 0.0508], ["O", 0.2246, 0.5158, 0.3667], ["O", 0.5145, 0.9189, 0.3488], ["O", 0.8745, 0.8306, 0.968], ["O", 0.6938, 0.1444, 0.1992], ["O", 0.4197, 0.6423, 0.4864], ["Mg", 0.2746, 0.1421, 0.6515], ["O", 0.2557, 0.2426, 0.9563], ["Mg", 0.902, 0.7942, 0.2872], ["Mg", 0.9625, 0.2526, 0.6465], ["Mg", 0.1318, 0.799, 0.8627], ["Mg", 0.4059, 0.1813, 0.1189], ["O", 0.3404, 0.8813, 0.5843], ["Mg", 0.8859, 0.4888, 0.494], ["Mg", 0.2262, 0.567, 0.7999], ["Mg", 0.6917, 0.5993, 0.8148], ["Mg", 0.7501, 0.4878, 0.0466], ["O", 0.74, 0.0054, 0.3987], ["O", 0.5436, 0.6445, 0.7322], ["O", 0.214, 0.9711, 0.3105], ["O", 0.213, 0.233, 0.2715], ["O", 0.1227, 0.8489, 0.0449], ["O", 0.321, 0.7885, 0.2278], ["Mg", 0.0075, 0.4768, 0.921], ["Mg", 0.3001, 0.7046, 0.5996], ["Mg", 0.4818, 0.9048, 0.0042], ["O", 0.2379, 0.6036, 0.0869], ["Mg", 0.3915, 0.171, 0.8865], ["O", 0.6575, 0.4857, 0.1968], ["O", 0.6607, 0.1608, 0.7874], ["Mg", 0.3593, 0.4798, 0.4979], ["O", 0.4559, 0.3151, 0.8245], ["Mg", 0.1158, 0.2749, 0.8416], ["O", 0.388, 0.3611, 0.1205], ["Mg", 0.9738, 0.6318, 0.7398], ["Mg", 0.5762, 0.2919, 0.6911], ["Mg", 0.4314, 0.6996, 0.8602], ["O", 0.4654, 0.7354, 0.0312], ["Mg", 0.8093, 0.3953, 0.7641], ["Mg", 0.0389, 0.7893, 0.558], ["O", 0.1085, 0.4128, 0.1873], ["O", 0.2761, 0.7378, 0.7804], ["Al", 0.3577, 0.6851, 0.1233], ["O", 0.5971, 0.9592, 0.6328], ["O", 0.6288, 0.9461, 0.0706], ["O", 0.837, 0.3677, 0.5996], ["O", 0.7003, 0.6383, 0.9899], ["O", 0.0003, 0.5947, 0.5702], ["O", 0.0807, 0.0903, 0.0867], ["O", 0.8581, 0.1445, 0.5512], ["O", 0.8825, 0.0135, 0.7585], ["Mg", 0.8829, 0.2537, 0.0178], ["O", 0.4213, 0.3537, 0.373], ["Mg", 0.5726, 0.6059, 0.5498], ["Mg", 0.2192, 0.9174, 0.4707], ["Mg", 0.265, 0.4751, 0.1934], ["Mg", 0.081, 0.6223, 0.3803], ["O", 0.6485, 0.4245, 0.7941], ["O", 0.2674, 0.5317, 0.6334], ["O", 0.112, 0.1745, 0.6954], ["O", 0.8971, 0.8165, 0.4591], ["O", 0.0584, 0.6437, 0.9053], ["Al", 0.3396, 0.2171, 0.3597], ["Mg", 0.4927, 0.8842, 0.5143], ["O", 0.4385, 0.1321, 0.2802], ["Mg", 0.2037, 0.0017, 0.0008], ["O", 0.6265, 0.7712, 0.5203], ["O", 0.9305, 0.5152, 0.3279], ["Mg", 0.8434, 0.081, 0.2667], ["O", 0.491, 0.8758, 0.8335], ["O", 0.0463, 0.7198, 0.2415], ["O", 0.0764, 0.9759, 0.5496], ["Mg", 0.1619, 0.8403, 0.2168], ["Mg", 0.7589, 0.8465, 0.0952], ["O", 0.0291, 0.3228, 0.9775], ["O", 0.1795, 0.7454, 0.4647], ["Mg", 0.5934, 0.6511, 0.1286], ["O", 0.7691, 0.738, 0.7264], ["O", 0.7302, 0.7341, 0.2412], ["Mg", 0.1175, 0.4617, 0.6074], ["O", 0.0147, 0.8021, 0.7275], ["Mg", 0.4936, 0.4351, 0.2282], ["Mg", 0.8668, 0.8546, 0.7993], ["Mg", 0.0557, 0.0029, 0.7207], ["Mg", 0.872, 0.6631, 0.9613], ["Mg", 0.7548, 0.5689, 0.3141], ["Mg", 0.7294, 0.3128, 0.2087], ["O", 0.1808, 0.964, 0.8343], ["Mg", 0.3277, 0.672, 0.3546], ["Mg", 0.3766, 0.9565, 0.2484], ["Mg", 0.5467, 0.0301, 0.77], ["O", 0.51, 0.4302, 0.5882], ["O", 0.8892, 0.2532, 0.8058], ["Mg", 0.1363, 0.2634, 0.0911], ["Al", 0.9612, 0.4435, 0.1913], ["O", 0.2762, 0.1641, 0.4885], ["O", 0.7209, 0.3319, 0.3797], ["O", 0.9193, 0.5389, 0.0757], ["Mg", 0.7053, 0.0584, 0.5644], ["O", 0.6308, 0.2133, 0.548], ["Mg", 0.3301, 0.9097, 0.7548]]}, "structure_after_r2scan": {"lattice_angstrom": [[11.468, -0.069, 0.019], [-0.069, 11.547, -0.075], [0.019, -0.075, 11.49]], "sites_fractional": [["O", 0.7995, 0.1018, 0.9777], ["O", 0.8789, 0.9315, 0.1909], ["Al", 0.8076, 0.1261, 0.8238], ["O", 0.7257, 0.3281, 0.0232], ["O", 0.3702, 0.5344, 0.8777], ["Mg", 0.3546, 0.3892, 0.9536], ["O", 0.0961, 0.4357, 0.7735], ["Mg", 0.7858, 0.7225, 0.5517], ["O", 0.3884, 0.0794, 0.7503], ["Mg", 0.918, 0.9952, 0.4702], ["O", 0.9911, 0.1029, 0.3584], ["Mg", 0.1182, 0.0896, 0.2528], ["Mg", 0.4743, 0.481, 0.7528], ["Mg", 0.6672, 0.8441, 0.3688], ["O", 0.4353, 0.5899, 0.2172], ["Al", 0.664, 0.0933, 0.0569], ["O", 0.7348, 0.5737, 0.4815], ["Mg", 0.0864, 0.6708, 0.0762], ["Mg", 0.1281, 0.3632, 0.352], ["O", 0.8957, 0.3064, 0.1841], ["Mg", 0.5707, 0.3454, 0.4569], ["Al", 0.7756, 0.2638, 0.5063], ["Mg", 0.608, 0.2929, 0.9103], ["Mg", 0.1004, 0.1528, 0.491], ["O", 0.3578, 0.0102, 0.074], ["O", 0.8613, 0.5379, 0.8347], ["Mg", 0.5956, 0.069, 0.3188], ["O", 0.5338, 0.1585, 0.9977], ["O", 0.0644, 0.3291, 0.5064], ["Mg", 0.6085, 0.8033, 0.7035], ["Mg", 0.9749, 0.9489, 0.0522], ["O", 0.2247, 0.5143, 0.3677], ["O", 0.5152, 0.9209, 0.3506], ["O", 0.8749, 0.8296, 0.9675], ["O", 0.6946, 0.1449, 0.1999], ["O", 0.4196, 0.6419, 0.4864], ["Mg", 0.2778, 0.1482, 0.6533], ["O", 0.2528, 0.2409, 0.9544], ["Mg", 0.9023, 0.7945, 0.2858], ["Mg", 0.9645, 0.2562, 0.6468], ["Mg", 0.1311, 0.7989, 0.8619], ["Mg", 0.4054, 0.1804, 0.1202], ["O", 0.3405, 0.8797, 0.5844], ["Mg", 0.8815, 0.4875, 0.4919], ["Mg", 0.2238, 0.5672, 0.8008], ["Mg", 0.6911, 0.5985, 0.8153], ["Mg", 0.7498, 0.4881, 0.0466], ["O", 0.7415, 0.0071, 0.3993], ["O", 0.5434, 0.6444, 0.7336], ["O", 0.2154, 0.971, 0.3118], ["O", 0.2164, 0.2321, 0.2709], ["O", 0.123, 0.848, 0.0452], ["O", 0.3222, 0.7871, 0.2289], ["Mg", 0.0066, 0.4762, 0.9179], ["Mg", 0.2988, 0.7038, 0.5995], ["Mg", 0.4805, 0.9046, 0.0051], ["O", 0.2368, 0.6017, 0.0871], ["Mg", 0.3899, 0.1699, 0.8872], ["O", 0.6582, 0.4856, 0.1975], ["O", 0.6615, 0.1623, 0.785], ["Mg", 0.359, 0.4803, 0.4977], ["O", 0.4533, 0.3131, 0.8235], ["Mg", 0.1126, 0.2733, 0.8419], ["O", 0.3882, 0.3597, 0.1181], ["Mg", 0.9698, 0.633, 0.7374], ["Mg", 0.5731, 0.2911, 0.6896], ["Mg", 0.4301, 0.6994, 0.8602], ["O", 0.4655, 0.7354, 0.0311], ["Mg", 0.8073, 0.393, 0.7658], ["Mg", 0.0378, 0.7906, 0.5571], ["O", 0.1093, 0.4109, 0.189], ["O", 0.2763, 0.7381, 0.7807], ["Al", 0.358, 0.6834, 0.1233], ["O", 0.5989, 0.9588, 0.6348], ["O", 0.6276, 0.9467, 0.073], ["O", 0.8374, 0.3686, 0.601], ["O", 0.7001, 0.6377, 0.9915], ["O", 0.9986, 0.5946, 0.568], ["O", 0.08, 0.0896, 0.0873], ["O", 0.8596, 0.1454, 0.5535], ["O", 0.8821, 0.0126, 0.758], ["Mg", 0.8822, 0.2543, 0.0165], ["O", 0.4253, 0.3556, 0.3709], ["Mg", 0.5711, 0.6069, 0.5511], ["Mg", 0.22, 0.9154, 0.4709], ["Mg", 0.2656, 0.4753, 0.1936], ["Mg", 0.0794, 0.6207, 0.3797], ["O", 0.6464, 0.4245, 0.7945], ["O", 0.2658, 0.5328, 0.6333], ["O", 0.1126, 0.1738, 0.6939], ["O", 0.8959, 0.817, 0.4581], ["O", 0.0601, 0.6425, 0.902], ["Al", 0.3427, 0.2193, 0.3598], ["Mg", 0.4935, 0.8841, 0.5154], ["O", 0.4405, 0.1325, 0.2805], ["Mg", 0.2032, 0.002, 0.001], ["O", 0.6261, 0.7715, 0.5206], ["O", 0.9292, 0.5166, 0.3264], ["Mg", 0.8457, 0.0825, 0.2668], ["O", 0.4907, 0.8761, 0.8341], ["O", 0.0465, 0.7198, 0.2417], ["O", 0.0773, 0.9748, 0.5492], ["Mg", 0.1639, 0.8396, 0.2166], ["Mg", 0.7577, 0.8479, 0.0948], ["O", 0.0295, 0.3256, 0.9792], ["O", 0.1789, 0.7442, 0.4641], ["Mg", 0.5935, 0.6517, 0.1305], ["O", 0.77, 0.7359, 0.7261], ["O", 0.7294, 0.7346, 0.2414], ["Mg", 0.1156, 0.4629, 0.6054], ["O", 0.0143, 0.8018, 0.7269], ["Mg", 0.4937, 0.435, 0.2265], ["Mg", 0.8666, 0.855, 0.7995], ["Mg", 0.0562, 0.0032, 0.7203], ["Mg", 0.8725, 0.6626, 0.9615], ["Mg", 0.7549, 0.5708, 0.3135], ["Mg", 0.7306, 0.3131, 0.2094], ["O", 0.1797, 0.9639, 0.8347], ["Mg", 0.3264, 0.6717, 0.3559], ["Mg", 0.3782, 0.9569, 0.2495], ["Mg", 0.5466, 0.0304, 0.7715], ["O", 0.5083, 0.4304, 0.5884], ["O", 0.8908, 0.2534, 0.807], ["Mg", 0.1352, 0.2626, 0.0909], ["Al", 0.9625, 0.4432, 0.1902], ["O", 0.2796, 0.1715, 0.4906], ["O", 0.7269, 0.3327, 0.3809], ["O", 0.9213, 0.5393, 0.0755], ["Mg", 0.7049, 0.0603, 0.5659], ["O", 0.6304, 0.2141, 0.5456], ["Mg", 0.3295, 0.9102, 0.7545]]}, "run_times": ["r²SCAN and HSE06 on the channel's crystal in our DFT code (4 atoms): 11 s on 16 vCPUs (Intel Xeon).", "melt, quench and vibrations of the glass with PET-MAD, 6 runs (131 atoms): 1,140 to 2,102 s each on 4 vCPUs (AMD EPYC, Intel Xeon).", "r²SCAN relaxation of the glass in our DFT code, 6 runs (131 atoms): 103 to 447 s each on 16 vCPUs (AMD EPYC, Intel Xeon).", "levels of the glass in our DFT code, once with HSE06 and twice with dielectric-dependent PBE0, 6 runs (131 atoms): 285 to 595 s each on 16 vCPUs (AMD EPYC).", "melt and quench of the insulator on the channel with PET-MAD, 10 runs (308 atoms): 976 to 2,231 s each on 16 vCPUs (AMD EPYC, Intel Xeon).", "r²SCAN relaxation of the stack in our DFT code, 10 runs (398 atoms): 254 to 1,037 s each on 16 vCPUs (AMD EPYC, Intel Xeon)."]}